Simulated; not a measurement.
{"formula": "Ba3Mn2TiO9", "space_group": "P6_3/mmc", "property": "relaxed structure and formation energy", "method": {"name": "r²SCAN+U (U = 1.7 eV on Mn and 1.4 eV on Ti)", "program": "dft", "known_error": "On oxides and halides with a U in our tests, it missed measured formation enthalpies by 0.03 eV per atom and volumes by 1% on average. Its competing phases and elements may have used any of our builds. Put on one zero, their energies agreed within 0.13 meV per atom in nine of ten, but about one magnetic run in fifty ended in another state."}, "notes": ["A learned potential took the relaxation's first steps, and DFT finished it. No distortion of lower symmetry was looked for, except any that an order of spins or orbitals brings, so the crystal may be unstable against one.", "The hull is built from a list of measured and predicted phases of these elements, in the same method. Most of those were relaxed by a learned potential and then loosely by DFT, which in a few left the potential's cell as it was.", "The energies of the metals with a U, and of O₂, F₂ and Cl₂, each have a shift that is fitted to measured formation enthalpies.", "A label such as Ba1 counts that element's sites, in the structure's order.", "The formation energy is relative to bcc Ba, Mn's fitted energy, Ti's fitted energy and O₂'s fitted energy.", "Our list of phases has no other structure of this formula, so none was compared.", "In our tests on oxides, the gap in r²SCAN with a U missed measured ones by 0.5 eV on average, and was about as often too wide as too narrow.", "r²SCAN+U can choose the wrong magnetic order, or give one to a crystal that really has none."], "structure": {"cell": {"a": 5.649, "c": 13.778}, "sites": [["Ba", "2b", 0, 0, 0.25], ["Ba", "4f", "1/3", "2/3", 0.0914], ["Mn", "4f", "1/3", "2/3", 0.657], ["Ti", "2a", 0, 0, 0], ["O", "6h", 0.5214, 0.0428, 0.25], ["O", "12k", 0.1676, 0.3352, 0.5815]], "relaxed_in": "r²SCAN+U (U = 1.7 eV on Mn and 1.4 eV on Ti)", "before_relaxation": {"source": "a guess, made by putting other elements into another crystal's structure, and relaxing or resizing it with learned potentials", "space_group": "P6_3/mmc", "cell": {"a": 5.639, "c": 13.751}, "sites": [["Ba", "2b", 0, 0, 0.25], ["Ba", "4f", "1/3", "2/3", 0.0916], ["Mn", "4f", "1/3", "2/3", 0.6569], ["Ti", "2a", 0, 0, 0], ["O", "6h", 0.5209, 0.0418, 0.25], ["O", "12k", 0.168, 0.336, 0.5817]]}}, "values": {"formation_energy_eV_per_atom": -2.837, "energy_above_hull_meV_per_atom": 4, "band_gap_eV": 2.46, "gap_is_direct": true, "least_direct_gap_eV": 2.46, "density_g_per_cm3": 6.22, "volume_Å3_per_atom": 12.69, "magnetic_order": "antiferromagnetic", "kind_of_order_is_decided_in_this_method": true, "net_moment_μB_per_formula_unit": 0.0, "dimensions_of_bonding": 3, "is_polar": false, "nearest_neighbours_Å": {"Mn–O": 1.91, "Ti–O": 1.99, "Ba–O": 2.83}, "neighbours": {"Ba1": "12 O (6 at 2.83 and 6 at 2.84 Å) [BaO₁₂ anticuboctahedron]", "Ba2": "12 O (6 at 2.83, 3 at 2.86 and 3 at 2.88 Å) [BaO₁₂ cuboctahedron]", "Mn": "6 O (3 at 1.91 and 3 at 1.93 Å) [MnO₆ octahedron, angles 80 to 94°]", "Ti": "6 O at 1.99 Å [TiO₆ octahedron]", "O1": "2 Mn at 1.91 Å (84° apart) and 4 Ba (2 at 2.83 and 2 at 2.86 Å)", "O2": "1 Mn at 1.93 Å, 1 Ti at 1.99 Å (Mn–O–Ti 178°) and 4 Ba (2 at 2.83, 1 at 2.84 and 1 at 2.88 Å)"}, "shortest_distances_of_other_pairs_Å": {"Mn–Mn": 2.56, "Ba–Mn": 3.38, "Ba–Ti": 3.44, "Mn–Ti": 3.91, "Ba–Ba": 3.93}, "lowest_mixture_of_other_formulas": [{"formula": "Ba4Mn3TiO12", "space_group": "R-3m", "share_of_atoms": 0.667, "formation_energy_eV_per_atom": -2.769, "structure_is_by_analogy": true}, {"formula": "Ba2MnTiO6", "space_group": "R3m", "share_of_atoms": 0.333, "formation_energy_eV_per_atom": -2.986, "structure_is_from": "our own calculations"}], "energy_above_that_mixture_meV_per_atom": 4}, "notes_on_the_results": {"notes": ["Through its 12 O, Ba1 shares faces with 6 Ba, 6 Mn and 2 Ti, and corners with 12 Ba. Through its 12 O, Ba2 shares faces with 7 Ba, 4 Mn and 3 Ti, and corners with 9 Ba and 3 Mn. Through its 6 O, Mn shares faces with 7 Ba and 1 Mn, and corners with 3 Ba and 3 Ti. Through its 6 O, Ti shares faces with 8 Ba, and corners with 6 Mn.", "The relaxed crystal is itself among the listed phases, one built by analogy with a form of Ba₃ErMn₂O₉.", "Occupations of the d shells' natural orbitals, out of 1 for each spin, with U = 1.7 eV on Mn and 1.4 eV on Ti: Mn, majority 0.99 × 3, 0.49 × 2 and minority 0.32 × 2, 0.14 × 3; Ti, 0.27 × 2, 0.19 × 3 in both spins.", "The band gap is direct, at Γ."]}, "run_times": {"relaxation_and_ground_state": ["The learned potential PET-OMat, first guess at the structure, which DFT may not use (30 atoms): 12 s on 4 vCPUs (AMD EPYC).", "r²SCAN+U single point, 7 runs (30 atoms, 32 k-points): from 16 s (light settings) to 33 s (spin-polarised, light settings) on 4 vCPUs (AMD EPYC), summing to 3.0 min.", "r²SCAN+U single point, 6 runs (spin-polarised): from 20 s (30 atoms, 147 k-points) to 27 s (60 atoms, 16 k-points, light settings) on 16 vCPUs (AMD EPYC), summing to 2.4 min.", "r²SCAN+U relaxation, 2 runs (30 atoms, 32 k-points, spin-polarised, 5 steps): 16 to 24 s each on 16 vCPUs (AMD EPYC).", "r²SCAN+U single point with band energies, 2 runs (30 atoms, 147 k-points, spin-polarised): 26 s (bands at 3 k-points) and 40 s (bands at 38 k-points) on 16 vCPUs (AMD EPYC).", "Together these used 80 vCPU-minutes."]}}